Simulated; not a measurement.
{"series": "β-Hydride elimination from X in SeX2, in the gas", "what_changes": "the ligand X", "about": "These values are gathered from the members' own records, and the series may have further members that aren't given here. A pair of members is compared in the methods that have both. The methods disagree on it if two put it in opposite orders, each by more than any stated margin, and it's otherwise too close to tell if one is within that margin. Signs are counted likewise. A percentage is null where the mean size is within the margin. Agreement between methods doesn't show that they're right.", "quantities": [{"quantity": "the reaction's enthalpy at 298 K, in kJ/mol", "methods_and_checks": ["Single points, in Gaussian bases, on PBE0-D3(BJ) structures, with shared vibrational and spin–orbit terms. CCSD(T) is in a triple-zeta basis, with MP2's correction to quadruple zeta. A member may never have been made. The check that follows covers only the members that are marked as within it. On 16 measured enthalpies of reductive elimination (of H2, CH4, SiH4 or a halogen, mostly from groups 13 and 14), ωB97M-V is off by a mean of 11 kJ/mol (3.7%), and passes the marks that were set beforehand."], "members": [{"member": "SeEt2 (X = Et)", "ωB97M-V": 93.4, "PBE0-D3(BJ)": 107.5, "r²SCAN-D4": 98.9, "ωB97M(2)": 96.5, "CCSD(T)": 91.6}, {"member": "Se(nPr)2 (X = nPr, propyl)", "ωB97M-V": 81.7, "PBE0-D3(BJ)": 93.0, "r²SCAN-D4": 83.9, "ωB97M(2)": 85.4, "CCSD(T)": 81.9}, {"member": "Se(iPr)2 (X = iPr, isopropyl)", "ωB97M-V": 87.6, "PBE0-D3(BJ)": 98.1, "r²SCAN-D4": 90.3, "ωB97M(2)": 92.1, "CCSD(T)": 88.8}, {"member": "Se(iBu)2 (X = iBu, isobutyl)", "ωB97M-V": 74.5, "PBE0-D3(BJ)": 83.8, "r²SCAN-D4": 74.0, "ωB97M(2)": 78.6, "CCSD(T)": 76.2}, {"member": "Se(tBu)2 (X = tBu, tert-butyl)", "ωB97M-V": 67.1, "PBE0-D3(BJ)": 74.4, "r²SCAN-D4": 66.8, "ωB97M(2)": 72.2, "CCSD(T)": 70.6}, {"member": "Se(vinyl)2 (X = vinyl, vinyl)", "ωB97M-V": 145.2, "PBE0-D3(BJ)": 168.9, "r²SCAN-D4": 160.9, "ωB97M(2)": 143.5, "CCSD(T)": 140.9}, {"member": "Se(NHMe)2 (X = NHMe, methylamido)", "ωB97M-V": 67.9, "PBE0-D3(BJ)": 82.0, "r²SCAN-D4": 76.2, "ωB97M(2)": 70.8, "CCSD(T)": 62.2}, {"member": "Se(NMe2)2 (X = NMe2, dimethylamido)", "ωB97M-V": 52.8, "PBE0-D3(BJ)": 65.7, "r²SCAN-D4": 58.2, "ωB97M(2)": 56.7, "CCSD(T)": 48.9}, {"member": "Se(NEtMe)2 (X = NEtMe, ethylmethylamido)", "ωB97M-V": 30.9, "PBE0-D3(BJ)": 40.8, "r²SCAN-D4": 32.4, "ωB97M(2)": 35.3, "CCSD(T)": 30.0}, {"member": "Se(NEt2)2 (X = NEt2, diethylamido)", "note": "ωB97M-V's barrier is 26 kJ/mol above CCSD(T)'s 211 (both electronic), so the main value is unsure.", "ωB97M-V": 30.9, "PBE0-D3(BJ)": 38.1, "r²SCAN-D4": 31.1, "ωB97M(2)": 34.1, "CCSD(T)": 30.6}, {"member": "Se(NiPr2)2 (X = NiPr2, diisopropylamido)", "note": "ωB97M-V's barrier is 33 kJ/mol above CCSD(T)'s 170 (both electronic), so the main value is unsure.", "ωB97M-V": 21.8, "PBE0-D3(BJ)": 26.7, "r²SCAN-D4": 18.4, "ωB97M(2)": 23.9, "CCSD(T)": 19.0}, {"member": "Se(OMe)2 (X = OMe, methoxo)", "ωB97M-V": 40.8, "PBE0-D3(BJ)": 48.8, "r²SCAN-D4": 49.9, "ωB97M(2)": 43.2, "CCSD(T)": 35.2}, {"member": "Se(OEt)2 (X = OEt, ethoxo)", "ωB97M-V": 17.1, "PBE0-D3(BJ)": 22.3, "r²SCAN-D4": 22.0, "ωB97M(2)": 21.4, "CCSD(T)": 15.7}, {"member": "Se(OiPr)2 (X = OiPr, isopropoxo)", "ωB97M-V": 5.9, "PBE0-D3(BJ)": 8.9, "r²SCAN-D4": 8.4, "ωB97M(2)": 11.4, "CCSD(T)": 7.0}], "agreement": {"margin": 4.0, "all methods": {"on_each_member's_sign": {"agree": 14, "disagree": 0}, "on_each_pair's_order": {"agree": 86, "disagree": 1, "too_close_to_tell": 4}}, "PBE0-D3(BJ) against ωB97M-V": {"on_each_member's_sign": {"agree": 14, "disagree": 0}, "on_each_pair's_order": {"agree": 88, "disagree": 0, "too_close_to_tell": 3}, "mean_difference": 10.1, "mean_absolute_difference_as_percent_of_the_mean_size": 17.3, "mean_absolute_difference_in_changes_between_members_as_percent_of_their_mean_size": 13.3}, "r²SCAN-D4 against ωB97M-V": {"on_each_member's_sign": {"agree": 14, "disagree": 0}, "on_each_pair's_order": {"agree": 87, "disagree": 0, "too_close_to_tell": 4}, "mean_difference": 3.84, "mean_absolute_difference_as_percent_of_the_mean_size": 7.6, "mean_absolute_difference_in_changes_between_members_as_percent_of_their_mean_size": 12.7}, "ωB97M(2) against ωB97M-V": {"on_each_member's_sign": {"agree": 14, "disagree": 0}, "on_each_pair's_order": {"agree": 88, "disagree": 0, "too_close_to_tell": 3}, "mean_difference": 3.39, "mean_absolute_difference_as_percent_of_the_mean_size": 6.2, "mean_absolute_difference_in_changes_between_members_as_percent_of_their_mean_size": 4.2}, "CCSD(T) against ωB97M-V": {"on_each_member's_sign": {"agree": 14, "disagree": 0}, "on_each_pair's_order": {"agree": 87, "disagree": 0, "too_close_to_tell": 4}, "mean_difference": -1.36, "mean_absolute_difference_as_percent_of_the_mean_size": 4.2, "mean_absolute_difference_in_changes_between_members_as_percent_of_their_mean_size": 7.8}}}, {"quantity": "the saddle point's enthalpy over the separate reactants at 298 K, in kJ/mol", "methods_and_checks": ["Single points, in Gaussian bases, on PBE0-D3(BJ) structures, with shared vibrational and spin–orbit terms. CCSD(T) is in a triple-zeta basis, with MP2's correction to quadruple zeta. A member may never have been made. The check that follows covers only the members that are marked as within it. A check on 9 measured activation energies (of β-hydride elimination from alkyls of B, Al and Ga, and of the decay of SiH4, Si2H6 and GeH4) missed its marks, as only 5 gave a saddle in PBE0. With ωB97M-V added for such saddles, 9 of the same cases give one, and ωB97M-V is off by a mean of 10 kJ/mol (6.3%), and most on Si2H6, whose saddle lies under its products. Its changes between like molecules are 83% off, and too few are clear for a verdict."], "members": [{"member": "SeEt2 (X = Et)", "ωB97M-V": 265.7, "PBE0-D3(BJ)": 246.2, "r²SCAN-D4": 227.9, "ωB97M(2)": 265.1, "CCSD(T)": 250.6}, {"member": "Se(nPr)2 (X = nPr, propyl)", "ωB97M-V": 287.9, "PBE0-D3(BJ)": 267.0, "r²SCAN-D4": 249.3, "ωB97M(2)": 288.5, "CCSD(T)": 275.6}, {"member": "Se(iPr)2 (X = iPr, isopropyl)", "ωB97M-V": 255.3, "PBE0-D3(BJ)": 232.4, "r²SCAN-D4": 212.4, "ωB97M(2)": 255.3, "CCSD(T)": 242.2}, {"member": "Se(iBu)2 (X = iBu, isobutyl)", "ωB97M-V": 288.6, "PBE0-D3(BJ)": 266.9, "r²SCAN-D4": 249.5, "ωB97M(2)": 288.5, "CCSD(T)": 277.6}, {"member": "Se(tBu)2 (X = tBu, tert-butyl)", "ωB97M-V": 228.9, "PBE0-D3(BJ)": 203.6, "r²SCAN-D4": 181.8, "ωB97M(2)": 229.2, "CCSD(T)": 218.9}, {"member": "Se(vinyl)2 (X = vinyl, vinyl)", "note": "PBE0-D3(BJ) gave no saddle here that could be followed down to both sides, so for this barrier the structures and vibrations of the saddle and the reactants are ωB97M-V's.", "ωB97M-V": 331.3, "PBE0-D3(BJ)": 319.6, "r²SCAN-D4": 301.4, "ωB97M(2)": 329.0, "CCSD(T)": 315.4}, {"member": "Se(NHMe)2 (X = NHMe, methylamido)", "ωB97M-V": 219.8, "PBE0-D3(BJ)": 194.2, "r²SCAN-D4": 172.1, "ωB97M(2)": 214.3, "CCSD(T)": 201.9}, {"member": "Se(NMe2)2 (X = NMe2, dimethylamido)", "ωB97M-V": 214.3, "PBE0-D3(BJ)": 185.0, "r²SCAN-D4": 158.3, "ωB97M(2)": 205.7, "CCSD(T)": 191.4}, {"member": "Se(NEtMe)2 (X = NEtMe, ethylmethylamido)", "ωB97M-V": 203.4, "PBE0-D3(BJ)": 173.6, "r²SCAN-D4": 145.8, "ωB97M(2)": 192.5, "CCSD(T)": 178.9}, {"member": "Se(NEt2)2 (X = NEt2, diethylamido)", "note": "ωB97M-V's barrier is 26 kJ/mol above CCSD(T)'s 211 (both electronic), so the main value is unsure.", "ωB97M-V": 221.0, "PBE0-D3(BJ)": 187.1, "r²SCAN-D4": 160.6, "ωB97M(2)": 207.8, "CCSD(T)": 194.7}, {"member": "Se(NiPr2)2 (X = NiPr2, diisopropylamido)", "note": "ωB97M-V's barrier is 33 kJ/mol above CCSD(T)'s 170 (both electronic), so the main value is unsure.", "ωB97M-V": 186.7, "PBE0-D3(BJ)": 154.8, "r²SCAN-D4": 124.3, "ωB97M(2)": 167.7, "CCSD(T)": 153.4}, {"member": "Se(OMe)2 (X = OMe, methoxo)", "ωB97M-V": 203.8, "PBE0-D3(BJ)": 178.7, "r²SCAN-D4": 162.5, "ωB97M(2)": 199.7, "CCSD(T)": 193.5}, {"member": "Se(OEt)2 (X = OEt, ethoxo)", "ωB97M-V": 197.0, "PBE0-D3(BJ)": 170.6, "r²SCAN-D4": 153.5, "ωB97M(2)": 191.7, "CCSD(T)": 185.4}, {"member": "Se(OiPr)2 (X = OiPr, isopropoxo)", "ωB97M-V": 228.5, "PBE0-D3(BJ)": 209.9, "r²SCAN-D4": 201.4, "ωB97M(2)": 228.3, "CCSD(T)": 227.7}], "agreement": {"margin": 4.0, "all methods": {"on_each_member's_sign": {"agree": 14, "disagree": 0}, "on_each_pair's_order": {"agree": 83, "disagree": 2, "too_close_to_tell": 6}}, "PBE0-D3(BJ) against ωB97M-V": {"on_each_member's_sign": {"agree": 14, "disagree": 0}, "on_each_pair's_order": {"agree": 85, "disagree": 0, "too_close_to_tell": 6}, "mean_difference": -24.5, "mean_absolute_difference_as_percent_of_the_mean_size": 10.3, "mean_absolute_difference_in_changes_between_members_as_percent_of_their_mean_size": 14.3}, "r²SCAN-D4 against ωB97M-V": {"on_each_member's_sign": {"agree": 14, "disagree": 0}, "on_each_pair's_order": {"agree": 83, "disagree": 2, "too_close_to_tell": 6}, "mean_difference": -45.1, "mean_absolute_difference_as_percent_of_the_mean_size": 18.9, "mean_absolute_difference_in_changes_between_members_as_percent_of_their_mean_size": 26.7}, "ωB97M(2) against ωB97M-V": {"on_each_member's_sign": {"agree": 14, "disagree": 0}, "on_each_pair's_order": {"agree": 85, "disagree": 0, "too_close_to_tell": 6}, "mean_difference": -4.92, "mean_absolute_difference_as_percent_of_the_mean_size": 2.1, "mean_absolute_difference_in_changes_between_members_as_percent_of_their_mean_size": 14.0}, "CCSD(T) against ωB97M-V": {"on_each_member's_sign": {"agree": 14, "disagree": 0}, "on_each_pair's_order": {"agree": 83, "disagree": 1, "too_close_to_tell": 7}, "mean_difference": -16.1, "mean_absolute_difference_as_percent_of_the_mean_size": 6.8, "mean_absolute_difference_in_changes_between_members_as_percent_of_their_mean_size": 19.8}}}]}